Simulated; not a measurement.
{"property": "capture of carriers at a defect's level", "host": "hexagonal La₂O₃", "formula": "La2O3", "space_group": "P-3m1", "defect": "C on a site of La", "symbol": "C_La", "level": "(+1/0)", "series": ["Capture at the levels of C_La in hexagonal La₂O₃", "Capture at the (+1/0) level of C_La in hexagonal La₂O₃, alone and with a neighbouring defect", "Capture at the (+1/0) level of defects on a site of La in hexagonal La₂O₃", "Capture at the (+1/0) level of C on a cation's site, in several hosts"], "method": "Every value is calculated by DFT, and not measured, in our plane-wave PAW DFT code. Each is under its method's name: the screened hybrid HSE06; DD-r²SCAN, which is r²SCAN with a share of 1/ε∞ = 0.225 of unscreened exact exchange; the middle-range hybrid HISS; or plain r²SCAN, whose gap is too narrow. The cell has 120 sites, on r²SCAN's lattice, with one mean-value k-point and smooth cutoffs centred on 510 eV (HSE06 and HISS) and 540 eV (DD-r²SCAN and r²SCAN). Each charge's start came from a search of many sites, shapes and spins in r²SCAN and HSE06, on an earlier build. HSE06 relaxed those starts. To find two states that a downhill path joins, one charge's structure is then given the other charge and relaxed. Each method relaxed both states at those spins, and followed each along the line through the minima, with closed shells kept unpolarised. Lower electronic states were searched for at both minima's structures, and not at the other points. The points take a looser SCF tolerance than the default, which moved a test's energy by under 0.2 meV. Where the carrier leaves its orbital on the defect, the difference of the two curves is extended as a straight line. Levels have Kumagai and Oba's correction (Phys. Rev. B 89, 195205), and count from that method's own band edges. The ions beyond the cell are added, as a second vibration that a point charge displaces, to the relaxation energies, Huang–Rhys factors, light, barriers and cross-sections. Cross-sections follow Alkauskas, Yan and Van de Walle (Phys. Rev. B 90, 075202), on each method's anharmonic curves. All take HSE06's electron–phonon coupling with the bands within 26 meV of the edge, uncorrected for the cell's charge, and a point charge's Sommerfeld factor at HSE06's harmonic mean mass. That analysis is by our own code. There is no spin–orbit coupling, dispersion term, vibrational entropy or narrowing of the gap by vibrations.", "lab_check": {"result": "This kind missed most of the marks that were set before it was compared with measurements. Only its levels passed. The figures are HSE06's, mostly for Si, Ge and GaN, and no gate oxide or silicon nitride was checked.", "levels": "Passed in HSE06 and DD-r²SCAN, and missed in the other two. 55 of 57 were found, and missed by 0.13 eV on average (10% of the gap), and by up to 0.67. DD-r²SCAN's missed by 0.13, HISS's by 0.18 and r²SCAN's by 0.28. Differences within a host missed by 0.14 eV, which is 90% of their mean size, though those over 0.2 eV had the right sign in 93% of pairs. The only three in oxides (Ga₂O₃ and ZnO) were all about 0.4 eV too shallow (34 to 71% of their depth). HSE06's gaps of GaN and AlN are 8% too narrow, and the other hybrids' 5 to 16% too wide. Oxides' gaps may be further off.", "relaxation_energies": "Missed. 20 were too large by 0.17 eV on average (53% of the measured mean), as an offset and not a factor, and the other hybrids' were larger still. In GaN about 0.07 eV of that comes from how the measured ones are defined. Changes within a host were good to 28%, and those over 0.1 eV had the right sign in 96% of pairs. Ten phonon energies were 37% too low, largely as they leave out the ions beyond the cell.", "light": "Missed. All 16 energies were too low, by 0.45 eV on average (17%; DD-r²SCAN's missed by 12% and HISS's by 11%) and by up to 1.3 in ZnO, though changes over 0.2 eV within a host all had the right sign. Ten widths in GaN were within 11% on average, but their order was unreliable.", "cross_sections": "Missed badly. 30 of 44 got a value. The 16 that release under three times their relaxation energy were off by a median factor of 10, and by up to 10⁵. The other 14 were off by a median factor of about 6,000, and by up to 10¹⁰ or more, nearly all too low, as were all 7 at attractive centres.", "barriers": "Missed. The cross-sections' own had a value for only 11, which missed by 0.02 eV on average, or as much as their size. Of the 16 classical barriers on the curves, 8 were under 0.1 eV, and the rest were 0.12 to 2.3 eV. So a high barrier or a small cross-section here doesn't show that the real capture is slow."}, "known_error": "A random sample, of 69 levels of 25 defects, was repeated in HSE06 in a cell about twice as large, at one k-point. In gaps over 2 eV the levels moved by 0.3% of the gap on average, the relaxation energies by 1.5% of their mean and the barriers by 5% of theirs. In narrower gaps those were 1.3%, 7% and 27%, the last mostly in a few cases. Cross-sections typically moved under twofold, but at worst by over 10⁵ (in Ge). By the later, fuller set of those repeats, about one in nine distances between the minima, and one in seven Huang–Rhys factors, moved by 10% or more. Searching 26 crossings in all coordinates changed their barriers by about 20% of their mean, and lowered 5 by over 0.1 eV. In a small cell, VASP's HSE06 repeated 172 sums of the two relaxation energies to 0.3% of their mean in the wider gaps, and to 0.5% in the narrower. In one more it ended in another electronic state, and was 55% higher. A barrier that rests on an extended curve is rough. Searching 61 defects again, with three times the random moves, found a lower state at 7 of their 183 stable charges (4%).", "definitions": "Q is the mass-weighted distance along the straight line from the higher charge's minimum (x = 0) to the lower's (x = 1). A charge's relaxation energy is its energy at the other's structure above its own minimum. Its phonon energy is from the cell's curvature along Q about that minimum, and its Huang–Rhys factor counts the phonons in its relaxation. A barrier on the curves is the least classical energy at which the two states meet, with the carrier at its band's edge. Tunnelling or a crossing off the line can make a real activation energy far lower, and a repulsive centre's field adds to it. Marcus's is (released − λ)²/4λ, for the mean relaxation energy λ, where the two are within twofold. A capture is inverted if it releases more than the final charge's relaxation energy. Light's energies are vertical ones, between the level and that band's edge. They're given where they lie in the gap and both charges keep the carrier on the defect, and don't show that it glows. A width is at half height, for a Gaussian. It takes one vibration along the line for all those in the cell, and so is narrower than they would give wherever soft and stiff ones both take part. A cross-section is for direct capture by many phonons alone, into one final structure, and is the coefficient over √(3kT/m), with the density-of-states mass. It leaves out capture through excited or hydrogen-like states, other vibrations, Auger capture and light, so a real one can be far larger. The carrier is taken to be in its band, though many oxides trap holes by themselves. A host's atom between the sites, with an empty site beside it, has sometimes just swung aside by about 1 Å, with its bonds whole. A small v is a vacancy.", "notes_with_values_in_HSE06_unless_they_name_another_method": ["In this host HSE06 traps a hole with no defect, about 0.29 eV from its band's edge. So a defect binds one only by as much as its level is deeper than that.", "Some of these results are doubtful; see the notes after them."], "band_gap_eV": {"HSE06": 5.24, "DD-r²SCAN": 6.03, "HISS": 5.89, "r²SCAN": 4.23}, "level_above_valence_band_eV": {"HSE06": 4.73, "DD-r²SCAN": 5.2, "HISS": 5.37, "r²SCAN": 3.94}, "distance_between_the_minima_u½Å": {"HSE06": 3.48, "DD-r²SCAN": 3.41, "HISS": 3.4, "r²SCAN": 3.17}, "longest_move_of_an_atom_Å": {"HSE06": 0.19, "DD-r²SCAN": 0.19, "HISS": 0.19, "r²SCAN": 0.18}, "part_of_each_relaxation_energy_from_ions_beyond_the_cell_eV": 0.31, "states": [{"charge": 1, "net_spin_μB": 0, "structure_in_HSE06": "One C lies 0.81 Å from a 7-fold site of La, with 3 O at 1.29 Å. One O lies between the sites, with 4 La at 2.32 to 2.52 Å, 1 C at 2.82 Å and 3 O at 2.85 to 2.86 Å. One O lies between the sites, with 1 C at 1.29 Å, 2 O at 2.24 Å and 3 La at 2.67 to 3.03 Å. A 4-fold site of O is empty, 2.29 Å from the C, 3.75 Å from the O and 1.01 Å from the O. A 4-fold site of O is empty, 1.64 Å from the C, 1.18 Å from the O and 2.06 Å from the O. The two empty sites are 2.89 Å apart.", "relaxation_energy_eV": {"HSE06": 1.1, "DD-r²SCAN": 1.14, "HISS": 1.16, "r²SCAN": 0.99}, "phonon_energy_meV": {"HSE06": 24, "DD-r²SCAN": 25, "HISS": 25, "r²SCAN": 24}, "Huang_Rhys_factor": {"HSE06": 38.0, "DD-r²SCAN": 38.0, "HISS": 39.0, "r²SCAN": 33.0}}, {"charge": 0, "net_spin_μB": 1, "structure_in_HSE06": "One C lies 0.79 Å from a 7-fold site of La, with 3 O at 1.29 to 1.30 Å. One O lies between the sites, with 1 C at 1.30 Å, 2 O at 2.24 Å and 3 La at 2.65 to 2.93 Å. One O lies between the sites, with 4 La at 2.32 to 2.54 Å, 1 C at 2.79 Å and 3 O at 2.86 to 2.88 Å. A 4-fold site of O is empty, 1.66 Å from the C, 2.09 Å from the O and 1.13 Å from the O. A 4-fold site of O is empty, 2.30 Å from the C, 1.01 Å from the O and 3.67 Å from the O. The two empty sites are 2.89 Å apart.", "relaxation_is_a_rough_one_from_an_extended_curve_in": "HSE06, DD-r²SCAN, HISS and r²SCAN", "relaxation_energy_eV": {"HSE06": 1.05, "DD-r²SCAN": 1.05, "HISS": 1.12, "r²SCAN": 0.87}, "phonon_energy_meV": {"HSE06": 24, "DD-r²SCAN": 25, "HISS": 25, "r²SCAN": 23}, "Huang_Rhys_factor": {"HSE06": 36.0, "DD-r²SCAN": 35.0, "HISS": 37.0, "r²SCAN": 29.0}}], "electron_capture": {"reaction": "C_La(+1) + e⁻ → C_La(0)", "centre": "attractive", "energy_released_eV": {"HSE06": 0.51, "DD-r²SCAN": 0.83, "HISS": 0.52, "r²SCAN": 0.29}, "barrier_rests_on_an_extended_curve_in": "HSE06, DD-r²SCAN, HISS and r²SCAN", "barrier_on_the_curves_eV": {"HSE06": 0.07, "DD-r²SCAN": 0.01, "HISS": 0.08}, "Marcus's_barrier_eV": {"HSE06": 0.07, "DD-r²SCAN": 0.02, "HISS": 0.08, "r²SCAN": 0.11}, "absorbed_light_that_frees_the_carrier_eV": {"HSE06": 1.61, "DD-r²SCAN": 1.97, "HISS": 1.69, "r²SCAN": 1.28}, "doubts_on_the_cross_section": "A value over 4.1e-14 cm² passes what s-wave scattering allows at 300 K, so it only shows that the capture is very fast.", "direct_multiphonon_cross_section_at_300_K_cm²": {"HSE06": 1.4e-14, "DD-r²SCAN": 1.5e-13, "HISS": 8.7e-15, "r²SCAN": 3.7e-15}, "its_range_among_the_hybrids_in_decades": 1.2, "in_HSE06": {"coupling_eV_per_u½Å": 0.036, "coupling_taken_at": "C_La(0)", "Sommerfeld_factor_at_300_K": 6.4, "coefficient_at_300_K_cm³_per_s": 1.7e-07, "cross_section_cm²": {"150 K": 9.4e-15, "450 K": 1.6e-14}, "its_activation_energy_near_300_K_eV": 0.01}}, "hole_capture": {"reaction": "C_La(0) + h⁺ → C_La(+1)", "centre": "neutral", "energy_released_eV": {"HSE06": 4.73, "DD-r²SCAN": 5.2, "HISS": 5.37, "r²SCAN": 3.94}, "barrier_on_the_curves_eV": {"HSE06": "over 2.5", "DD-r²SCAN": "over 2.5", "HISS": "over 2.5", "r²SCAN": "over 2.5"}, "Marcus's_barrier_eV": {"HSE06": "over 2.5", "DD-r²SCAN": "over 2.5", "HISS": "over 2.5", "r²SCAN": 2.44}, "emitted_light_eV": {"HSE06": 3.63, "DD-r²SCAN": 4.06, "HISS": 4.21, "r²SCAN": 2.95}, "its_width_at_0_K_eV": {"HSE06": 0.46, "DD-r²SCAN": 0.47, "HISS": 0.47, "r²SCAN": 0.45}, "doubts_on_the_cross_section": "In HSE06 the capture releases over three times its relaxation energy, where one vibration gives far too little, and other routes usually take over.", "direct_multiphonon_cross_section_at_300_K_cm²": {"HSE06": "under 1e-24", "DD-r²SCAN": "under 1e-24", "HISS": "under 1e-24", "r²SCAN": "under 1e-24"}, "in_HSE06": {"coupling_eV_per_u½Å": 0.0088, "coupling_taken_at": "C_La(0)", "Sommerfeld_factor_at_300_K": 1.0}}, "agreement_between_methods": {"the_level_lies": {"in the gap's upper half": "HSE06, DD-r²SCAN, HISS and r²SCAN"}, "the_lower_barrier_on_the_curves_is": {"the electron's": "HSE06, DD-r²SCAN, HISS and r²SCAN"}, "the_electron's_capture_is": {"not inverted": "HSE06, DD-r²SCAN, HISS and r²SCAN"}, "the_hole's_capture_is": {"inverted": "HSE06, DD-r²SCAN, HISS and r²SCAN"}, "range_of_λ_among_the_hybrids_as_percent_of_its_mean": 6}, "atoms_in_HSE06": {"orbital_that_takes_the_carrier": "By Löwdin's projections at x = 0.5 and one k-point, which can make like atoms differ, it has 21% on La7 (mostly d), 21% on La8 (mostly d), 16% on La2 (mostly d) and 7% on La9 (mostly d), and 8% on the half of the atoms that is furthest from the defect.", "bonds_and_near_distances_that_change_most_Å_from_+1_to_0": ["La8–O13 2.621 → 2.830", "O14–La7 2.583 → 2.779", "O12–La11 3.013 → 2.844", "O12–La10 2.969 → 2.819", "La2–O9 2.841 → 2.989", "La2–O8 2.884 → 3.017"], "columns": "atom | place at x = 0, in Å from the defect's middle | move to x = 1, in Å | moments at x = 0 and 1, in μB | Bader charges likewise", "nearest_atoms": ["C1 | 0.00 0.72 0.86 | -0.03 -0.01 0.03 | 0.00 0.00 | 2.33 2.33", "O1 | 0.00 0.71 -1.95 | 0.04 0.03 0.05 | 0.00 0.00 | -1.39 -1.39", "O2 | 0.00 -0.57 0.84 | -0.03 -0.01 0.02 | 0.00 0.00 | -1.34 -1.35", "O3 | -1.12 1.37 0.85 | -0.03 -0.01 0.02 | 0.00 0.00 | -1.34 -1.34", "O4 | 1.12 1.37 0.85 | -0.03 -0.01 0.04 | 0.00 0.02 | -1.34 -1.35", "La1 | 0.00 -1.58 -1.63 | 0.01 0.02 0.00 | 0.00 0.00 | 2.15 2.14", "La2 | 2.00 1.85 -1.62 | 0.06 0.04 0.10 | 0.00 0.17 | 2.15 2.03", "La3 | -2.00 1.85 -1.62 | 0.02 0.01 0.00 | 0.00 0.00 | 2.15 2.14", "La4 | -2.03 -2.64 1.71 | -0.01 0.00 0.01 | 0.00 0.00 | 2.15 2.15", "La5 | 2.03 -2.64 1.71 | 0.01 0.00 0.01 | 0.00 0.00 | 2.15 2.15", "La6 | 0.00 0.76 -4.48 | 0.01 0.01 0.03 | 0.00 0.00 | 2.13 2.13", "O5 | 0.00 -3.46 2.96 | 0.00 0.01 -0.01 | 0.00 0.00 | -1.46 -1.47", "O6 | 1.86 -2.63 -0.69 | -0.01 0.00 0.01 | 0.00 0.00 | -1.40 -1.41", "O7 | -1.86 -2.63 -0.69 | 0.01 0.01 0.01 | 0.00 0.00 | -1.40 -1.41", "O8 | 0.00 3.33 -3.08 | -0.05 0.01 -0.03 | 0.00 0.00 | -1.45 -1.45", "O9 | 2.31 -0.59 -3.03 | -0.04 -0.06 -0.03 | 0.00 0.00 | -1.44 -1.44", "O10 | 3.81 0.76 -0.66 | 0.05 -0.14 -0.10 | 0.00 0.03 | -1.40 -1.41", "O11 | 1.96 3.99 -0.69 | -0.09 0.12 -0.10 | 0.00 0.03 | -1.40 -1.42", "La7 | 1.87 4.15 1.71 | 0.03 -0.07 -0.07 | 0.00 0.20 | 2.15 1.97", "La8 | 3.90 0.61 1.73 | -0.06 0.06 -0.08 | 0.00 0.20 | 2.15 1.95", "O12 | 3.63 2.81 3.00 | 0.11 0.05 0.15 | 0.00 0.01 | -1.47 -1.48", "La9 | 5.87 4.09 1.64 | -0.05 -0.04 -0.02 | 0.00 0.07 | 2.13 2.10", "O13 | 5.83 -0.40 3.18 | 0.07 -0.03 0.06 | 0.00 0.00 | -1.46 -1.47", "O14 | 1.96 6.31 3.12 | 0.03 0.08 0.05 | 0.00 0.00 | -1.46 -1.47", "La10 | 3.92 5.25 4.67 | 0.00 -0.02 -0.01 | 0.00 0.01 | 2.13 2.13", "La11 | 5.89 1.77 4.71 | -0.02 0.01 -0.01 | 0.00 0.01 | 2.12 2.12"]}, "curves_in_HSE06": {"columns": "x | Q in u½Å | the cell's energy in eV above its own minimum, of C_La(+1) | of C_La(0). Brackets mark a point that the curve leaves out, as one charge's electrons are changing their state there or before it, and a dash one that wasn't obtained.", "points": ["-1.72 | -5.99 | 2.616 | (2.915)", "-1.28 | -4.46 | 1.411 | (1.772)", "-0.85 | -2.96 | 0.608 | (1.023)", "-0.42 | -1.45 | 0.144 | (0.605)", "0.00 | 0.00 | 0.000 | (0.482)", "0.25 | 0.87 | 0.050 | (0.382)", "0.50 | 1.74 | 0.200 | 0.187", "0.75 | 2.61 | 0.446 | 0.049", "1.00 | 3.48 | 0.789 | 0.000", "1.43 | 4.96 | 1.589 | 0.150", "1.85 | 6.43 | 2.650 | 0.606", "2.28 | 7.94 | 4.015 | 1.405", "2.73 | 9.51 | 5.737 | 2.604"]}, "host_crystal": {"primitive_cell_Å": ["3.9352 0.0000 0.0000", "-1.9676 3.4080 0.0000", "0.0000 0.0000 6.1270"], "supercell_matrix": [[2, 4, 0], [2, -2, 0], [-1, -2, -2]], "nearest_image_Å": 13.6, "means_over_directions_in_r²SCAN": {"optical_permittivity": 4.45, "static_permittivity": 26.2, "mean_longitudinal_optical_phonon_meV": 64}, "masses_of_one_band_and_valley_in_HSE06": {"electron": {"density_of_states": 1.0, "harmonic_mean": 1.0}, "hole": {"density_of_states": 2.3, "harmonic_mean": 1.9}}}, "notes_on_the_results": {"notes_with_values_in_HSE06_unless_they_name_another_method": ["C_La(0) is never the lowest charge (a negative U), by at least 0.72 eV: +1 and -3 are equal at 4.01 eV from the valence band's edge.", "When the lowest C_La(+1) was given an electron, it relaxed to a state 0.09 eV above the lowest C_La(0)."]}, "run_times": ["HSE06 relaxation and search for lower electronic states in our DFT code, 4 runs (120 atoms): 21 to 34 s each on one H100.", "HSE06 in our DFT code: both charges' relaxations, the points of both curves, and the searches for lower electronic states (120 atoms): 173 s on one H100.", "HSE06 relaxation of the perfect supercell, and band edges in the primitive cell, in our DFT code (120 atoms): 19 s on one H200.", "HSE06 electron–phonon couplings with the band edges in our DFT code (120 atoms): 133 s on one H100.", "DD-r²SCAN in our DFT code: both charges' relaxations, the points of both curves, and the searches for lower electronic states (120 atoms): 272 s on one H100.", "DD-r²SCAN relaxation of the perfect supercell, and band edges in the primitive cell, in our DFT code (120 atoms): 19 s on one H200.", "HISS in our DFT code: both charges' relaxations, the points of both curves, and the searches for lower electronic states (120 atoms): 203 s on one H100.", "HISS relaxation of the perfect supercell, and band edges in the primitive cell, in our DFT code (120 atoms): 31 s on one H200.", "r²SCAN in our DFT code: both charges' relaxations, the points of both curves, and the searches for lower electronic states (120 atoms): 992 s on 32 vCPUs (AMD EPYC 9755).", "r²SCAN relaxation of the perfect supercell, and band edges in the primitive cell, in our DFT code (120 atoms): 18 s on 32 vCPUs (AMD EPYC)."]}